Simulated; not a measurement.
{"formula": "SrLaAgS3", "space_group": "Pnma", "property": "refractive index and optical absorption", "method": {"name": "r²SCAN by independent particles, moved to HSE06's gap, without excitons, local fields, phonons or spin–orbit coupling", "program": "dft", "known_error": "In our tests on 54 crystals with direct gaps over 1.2 eV, it missed the refractive index measured below the gap by 3% on average, while Abbe numbers were about a quarter too high, and absorption near the edge was often only half the measured."}, "notes": ["r²SCAN misplaces the f levels of La, so the transitions from or to them are unreliable.", "The onsets share the error of HSE06's gap. In our tests on 80 compounds of Cu or Ag, HSE06 missed the measured gap by 0.35 eV on average, and was usually too narrow.", "The remaining notes are on the crystal's structure and ground state.", "r²SCAN puts Cu's and Ag's filled d levels too high, so such a compound's gap is typically 0.6 to 1.1 eV too narrow, and can close."], "values": {"refractive_index_at_long_wavelengths": 2.47, "electronic_permittivity": 6.09, "refractive_index_at_589_nm": 2.64, "refractive_index_at_589_nm_by_polarisation": {"along a": 2.64, "along b": 2.63, "along c": 2.64}, "birefringence_at_long_wavelengths": 0.009, "birefringence_at_589_nm": 0.008, "abbe_number": null, "onset_of_direct_absorption_at_1_per_μm_eV": 2.77, "onset_above_band_gap_eV": 0.22, "onset_of_direct_absorption_at_10_per_μm_eV": 3.44, "direct_absorption_at_589_nm_per_μm": 0, "efficiency_of_an_ideal_solar_cell_0.5_μm_thick_by_direct_absorption_percent": 7.3}, "structure": {"cell": {"a": 11.427, "b": 4.259, "c": 11.86}, "sites": [["Ag", "4c", 0.2463, 0.25, 0.2164], ["Sr", "4c", 0.3219, 0.25, 0.4969], ["La", "4c", 0.4902, 0.25, 0.8165], ["S", "4c", 0.0428, 0.25, 0.1404], ["S", "4c", 0.2211, 0.25, 0.822], ["S", "4c", 0.3954, 0.25, 0.0588]], "relaxed_in": "r²SCAN", "starting_structure": "a calculated one from the Open Quantum Materials Database"}, "ground_state": {"method": "r²SCAN", "program": "dft", "energy_above_hull_meV_per_atom": 34, "magnetic_order": "none"}, "notes_on_the_results": {"notes": ["Every transition is moved up by 0.51 eV, which makes the least direct gap 2.57 eV, as in HSE06. That is also its band gap, to within 0.02 eV.", "The transition across r²SCAN's least direct gap, at Γ, is forbidden or nearly so: its Kane energy 2|p|²/m is under 0.01 eV. The first transition at that point whose mean Kane energy is 1 eV or more lies 0.75 eV higher.", "Some polarisation reaches 1 per μm at 2.75 eV, and at 2.97 eV all of them do, a spread of 0.22 eV. By axis, it is first reached at 2.83 eV along a, 2.97 eV along b and 2.75 eV along c.", "Up to 10 eV, the mean ε₂, smoothed by 0.1 eV, has a peak of 7.9 at 5.7 eV.", "The mean index rises by 0.1675 from 656 to 486 nm, for an Abbe number of 9.8, which doesn't count, since the crystal absorbs at or near those wavelengths.", "Sunlight (AM1.5G) offers 5.6 mA/cm² above the band gap of 2.55 eV, of which a film 500 nm thick on a mirror, with no reflection at its front, absorbs 3.5. With only the radiative loss of a perfect absorber with that gap, a film's efficiency would be 7.3%."]}, "run_times": {"this_property": ["HSE06 single point with band energies (24 atoms, 24 k-points, bands at 3 k-points): 36 s on 32 vCPUs (Intel Xeon).", "r²SCAN single point with independent-particle optics (24 atoms, 32 k-points, 290 bands, k·p interpolation between the k-points): 5.3 min on 4 vCPUs (Intel Xeon).", "r²SCAN single point with independent-particle optics (24 atoms, 32 k-points, 1 k-point for the optics, 109 empty bands): 87 s on 4 vCPUs (Intel Xeon).", "Together these used 46 vCPU-minutes."]}}